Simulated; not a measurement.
{"material": "amorphous SiO₂/largely crystalline HfO₂ with an oxide layer of 75% Y and 25% Mo", "family": "dipole layers between amorphous silica and largely crystalline hafnia", "design": {"dopant": "Y", "codopant": "Mo", "share": 25}, "added_cations_1e14_per_cm2": {"Mo": 1.81, "Y": 5.44}, "method": "Learned potentials made this structure. NEP89 quenched the two films, and PET-MAD relaxed them, and then, with every mass set to 25 u, melted the middle of the stack at 5000 K, held it at 3200 K for 4.5 ps, cooled it to 1400 K in 9 ps and then to 100 K, and relaxed it. r²SCAN at 500 eV (PAW, Γ point, dipole correction) then relaxed it for up to 12 steps, towards 0.12 eV/Å. Atoms tagged 0 stayed where the potentials put them, and those tagged 2 moved as one body. The undoped stacks' and crystalline oxides' values were calculated beforehand in the DFT code, with the same PAW files. A threshold shift is the vacuum step of a blank, which is the same stack with a layer of HfO₂, less this stack's.", "check_against_measurements": "This method missed its check: for six elements, differences between mean shifts were 0.32 V off, where 0.25 was allowed and predicting no change gives 0.44. That supports a large change's direction, and not its size. The other quantities are unchecked. No measured shift was compared for Mo. Measured with Y alone, in other stacks: −0.14 V for 0.1 nm of its oxide, and −0.22 V for 0.7 nm (Zheng et al., IEEE Transactions on Electron Devices, 2022).", "limits": "There is no silicon channel, gate metal or fixed charge, and the layer was put at the interface by hand. The potentials have no explicit long-range electrostatics. PET-MAD's energies favour large dipoles more than r²SCAN's do, so it probably exaggerates differences between layers. The slab's free faces can set its gap. The melt's height is fixed by an assumed volume for each oxide, which the added thickness mostly repeats.", "note": "This is one small glass. Its step scatters from glass to glass by 0.6 to 1.2 V, depending on the layer, so only the mean of many is a prediction. A state's shares are as the DFT code divides it among the atoms, and another division would give other shares.", "zero_of_the_shifts": "The blank only adds HfO₂ to HfO₂, which should shift nothing, yet its vacuum step lies 0.26 ± 0.05 V from that of the stack with no layer, for an unknown cause. So the zero of these shifts is unsure by about that much, and those from the blank were mostly more negative than the measured ones.", "threshold_shift_of_all_cells_V": {"mean": -0.419, "standard_error": 0.08, "cells": 128, "mean_from_the_stack_with_no_layer": -0.154}, "r2SCAN": {"vacuum_step_hafnia_less_silica_eV": -1.315, "slab_gap_eV": 2.457, "highest_filled_state_shares": {"Si": 0.02, "O": 0.95, "Hf": 0.0, "Y": 0.03, "Mo": 0.0}, "lowest_empty_state_shares": {"Si": 0.0, "O": 0.37, "Hf": 0.02, "Y": 0.03, "Mo": 0.58}, "threshold_shift_V": -0.777, "largest_force_left_eV_per_angstrom": 0.118, "dopants": {"Mo": {"effective_coordination_number": 4.18, "oxygen_bond_angstrom": 1.813, "share_of_its_oxygens_on_Si": 0.0, "share_of_its_oxygens_on_Hf": 0.44}, "Y": {"effective_coordination_number": 5.17, "oxygen_bond_angstrom": 2.237, "share_of_its_oxygens_on_Si": 0.42, "share_of_its_oxygens_on_Hf": 0.5}}, "Si_O_Si_bridges": 43, "oxygens_on_one_Si": 10, "O_O_bonds": 0}, "structure_from_the_learned_potentials": {"cell_angstrom": [10.5, 10.5, 30.0], "elements": "Si O Si Si Si O O O O Si O O Si O O O O O Si O O Si O O Si Si O Si O Si O O O O Si O O Si O Si O O O Si Si O Si Si Si O Si O O O Si O O O O O O O O Si O O O O O Si O O O Hf Hf Hf Hf Hf Hf O Hf O Hf O O O O O Hf Hf O O O O Hf O O O Hf O O O O O Hf O O O O Hf Hf Hf Hf O O O O O O O O Hf O Hf O O O Hf O O O O Hf O O O O Hf O Hf O O Hf O O O O O O O Y Y O O Y O O Mo Y O O Mo O Y O Y O", "tags": "11110110001110111110001100100110001001000111100100111100011001000011011112122121111121212221122221111212121121221211221111211221112211222222122211111111111111111111111", "positions_angstrom": [[9.748, 9.123, 11.841], [8.806, 10.445, 12.304], [6.062, 7.526, 11.998], [2.636, 7.848, 9.692], [8.864, 7.868, 6.593], [10.14, 2.248, 12.062], [2.013, 7.17, 11.078], [5.533, 2.681, 6.93], [7.373, 4.471, 6.29], [2.384, 2.802, 9.146], [5.044, 9.446, 14.76], [9.168, 3.838, 10.448], [4.816, 4.763, 11.86], [10.433, 10.126, 8.821], [3.408, 9.363, 9.833], [8.806, 1.21, 10.009], [6.476, 7.824, 10.404], [3.108, 1.532, 9.97], [7.935, 7.554, 9.705], [9.747, 3.645, 5.641], [7.304, 3.575, 8.734], [9.928, 2.061, 6.022], [5.729, 5.956, 12.441], [9.931, 8.292, 13.212], [4.35, 5.27, 9.05], [6.373, 3.944, 7.441], [2.806, 8.446, 14.03], [0.784, 9.171, 7.809], [3.167, 4.187, 8.931], [1.872, 5.941, 12.192], [0.695, 4.868, 11.721], [6.188, 0.344, 5.912], [8.029, 0.079, 7.757], [1.421, 7.861, 8.494], [0.057, 3.558, 11.117], [2.064, 2.247, 7.682], [4.922, 0.519, 8.264], [5.835, 1.783, 12.183], [10.311, 8.581, 6.672], [8.949, 4.845, 6.423], [3.718, 6.763, 9.13], [5.057, 0.82, 16.808], [7.252, 7.931, 12.945], [8.467, 4.576, 9.241], [4.253, 0.328, 9.762], [1.906, 10.106, 7.126], [2.13, 1.106, 6.549], [8.74, 1.394, 11.593], [5.07, 1.144, 6.764], [5.334, 5.141, 7.782], [4.034, 9.28, 13.483], [4.755, 8.422, 12.288], [5.346, 0.783, 10.917], [8.028, 5.958, 9.877], [7.746, 10.481, 6.151], [3.649, 1.097, 5.966], [9.071, 6.394, 5.918], [5.214, 4.821, 10.298], [5.952, 1.288, 13.69], [9.815, 1.931, 7.65], [0.899, 1.515, 5.551], [3.439, 1.138, 18.912], [9.45, 4.824, 7.98], [9.256, 0.728, 8.589], [8.181, 7.773, 8.078], [7.981, 8.925, 5.711], [3.251, 5.086, 12.116], [7.403, 2.209, 11.874], [8.751, 1.072, 5.434], [5.42, 9.8, 16.283], [9.058, 8.336, 10.58], [1.1, 2.894, 10.094], [0.962, 0.168, 14.277], [7.046, 9.201, 24.137], [5.579, 7.66, 18.863], [8.796, 6.617, 23.038], [5.294, 1.365, 23.035], [3.93, 4.899, 20.309], [5.294, 6.615, 23.039], [10.45, 5.833, 18.952], [7.197, 5.15, 20.46], [9.804, 9.681, 15.885], [8.932, 6.301, 17.494], [3.837, 3.693, 18.417], [1.793, 10.496, 24.506], [1.867, 3.936, 16.975], [0.049, 5.208, 22.559], [1.478, 6.458, 20.95], [0.045, 9.204, 24.138], [1.794, 6.615, 23.042], [0.042, 10.458, 22.554], [1.789, 1.207, 20.939], [5.591, 3.744, 20.222], [3.543, 10.453, 22.551], [0.045, 3.952, 24.14], [7.046, 2.478, 22.748], [1.792, 2.802, 24.563], [3.92, 6.192, 18.633], [8.542, 9.51, 17.596], [1.416, 9.288, 20.101], [8.908, 6.413, 20.969], [8.796, 8.053, 24.565], [8.884, 1.63, 16.076], [5.294, 10.494, 24.508], [7.262, 10.41, 20.488], [0.046, 7.734, 22.748], [0.202, 2.702, 19.354], [7.11, 1.071, 18.857], [8.793, 10.494, 24.512], [3.335, 10.291, 20.445], [8.796, 1.366, 23.037], [3.545, 9.202, 24.136], [10.483, 0.361, 20.362], [1.795, 8.055, 24.566], [5.322, 0.897, 20.78], [7.122, 6.117, 18.723], [7.047, 10.452, 22.552], [3.544, 7.728, 22.75], [7.114, 8.953, 19.09], [4.96, 8.596, 17.237], [9.814, 6.694, 15.621], [5.364, 2.096, 18.711], [0.044, 2.486, 22.745], [2.05, 2.585, 18.602], [9.811, 8.071, 18.251], [7.046, 7.728, 22.748], [8.792, 5.244, 24.509], [0.002, 7.703, 20.154], [8.727, 1.252, 20.98], [1.191, 1.322, 16.983], [5.295, 2.802, 24.562], [3.541, 5.201, 22.556], [0.138, 4.607, 20.463], [5.362, 6.344, 20.841], [7.042, 5.202, 22.554], [3.544, 2.479, 22.748], [5.293, 5.243, 24.512], [3.544, 3.95, 24.139], [8.796, 2.803, 24.565], [1.792, 1.367, 23.034], [8.657, 3.912, 20.09], [5.295, 8.053, 24.562], [7.045, 3.95, 24.137], [1.795, 5.245, 24.518], [4.424, 5.056, 15.939], [0.378, 2.662, 14.728], [9.29, 4.395, 16.894], [0.659, 9.752, 11.398], [2.083, 6.424, 16.404], [9.206, 9.242, 20.653], [0.954, 8.15, 14.809], [6.679, 1.803, 15.601], [4.511, 8.798, 20.047], [9.657, 0.408, 18.516], [0.424, 4.82, 15.422], [7.712, 7.711, 16.729], [5.02, 3.212, 12.268], [3.236, 5.274, 17.108], [8.732, 2.608, 18.23], [7.077, 10.065, 16.109], [1.382, 6.152, 13.709], [0.125, 1.106, 15.593], [3.54, 0.183, 12.853], [8.214, 8.344, 14.697], [6.543, 3.052, 17.413], [1.695, 0.811, 12.216], [2.118, 3.969, 20.234]]}, "structure_after_r2SCAN": {"cell_angstrom": [10.5, 10.5, 30.0], "elements": "Si O Si Si Si O O O O Si O O Si O O O O O Si O O Si O O Si Si O Si O Si O O O O Si O O Si O Si O O O Si Si O Si Si Si O Si O O O Si O O O O O O O O Si O O O O O Si O O O Hf Hf Hf Hf Hf Hf O Hf O Hf O O O O O Hf Hf O O O O Hf O O O Hf O O O O O Hf O O O O Hf Hf Hf Hf O O O O O O O O Hf O Hf O O O Hf O O O O Hf O O O O Hf O Hf O O Hf O O O O O O O Y Y O O Y O O Mo Y O O Mo O Y O Y O", "tags": "11110110001110111110001100100110001001000111100100111100011001000011011112122121111121212221122221111212121121221211221111211221112211222222122211111111111111111111111", "positions_angstrom": [[9.814, 9.168, 11.792], [8.82, 10.447, 12.301], [6.099, 7.541, 11.971], [2.645, 7.862, 9.676], [8.864, 7.868, 6.593], [10.122, 2.268, 12.072], [2.018, 7.198, 11.062], [5.533, 2.681, 6.93], [7.373, 4.471, 6.29], [2.384, 2.802, 9.146], [5.085, 9.525, 14.673], [9.184, 3.808, 10.411], [4.806, 4.775, 11.831], [10.433, 10.126, 8.821], [3.42, 9.37, 9.815], [8.807, 1.203, 10.01], [6.512, 7.828, 10.379], [3.128, 1.541, 9.959], [7.973, 7.561, 9.703], [9.747, 3.645, 5.641], [7.304, 3.575, 8.734], [9.928, 2.061, 6.022], [5.661, 6.0, 12.422], [10.042, 8.328, 13.145], [4.35, 5.27, 9.05], [6.373, 3.944, 7.441], [2.879, 8.467, 13.912], [0.784, 9.171, 7.809], [3.167, 4.187, 8.931], [1.876, 5.955, 12.147], [0.66, 4.908, 11.704], [6.188, 0.344, 5.912], [8.029, 0.079, 7.757], [1.421, 7.861, 8.494], [0.054, 3.572, 11.124], [2.064, 2.247, 7.682], [4.922, 0.519, 8.264], [5.848, 1.805, 12.162], [10.311, 8.581, 6.672], [8.949, 4.845, 6.423], [3.718, 6.763, 9.13], [5.198, 0.958, 16.669], [7.326, 7.852, 12.905], [8.467, 4.581, 9.239], [4.27, 0.333, 9.762], [1.906, 10.106, 7.126], [2.13, 1.106, 6.549], [8.746, 1.399, 11.59], [5.07, 1.144, 6.764], [5.334, 5.141, 7.782], [4.087, 9.345, 13.399], [4.854, 8.526, 12.215], [5.384, 0.815, 10.884], [8.082, 5.967, 9.903], [7.746, 10.481, 6.151], [3.649, 1.097, 5.966], [9.071, 6.394, 5.918], [5.238, 4.826, 10.281], [5.985, 1.324, 13.667], [9.815, 1.931, 7.65], [0.899, 1.515, 5.551], [3.632, 1.167, 18.762], [9.45, 4.824, 7.98], [9.256, 0.728, 8.589], [8.181, 7.773, 8.078], [7.981, 8.925, 5.711], [3.22, 5.043, 12.018], [7.42, 2.234, 11.861], [8.751, 1.072, 5.434], [5.531, 9.929, 16.156], [9.1, 8.365, 10.552], [1.137, 2.886, 10.152], [1.082, 0.199, 14.197], [7.228, 9.294, 23.974], [5.745, 7.728, 18.709], [8.978, 6.71, 22.875], [5.476, 1.459, 22.872], [4.134, 4.962, 20.159], [5.476, 6.708, 22.876], [10.635, 5.933, 18.787], [7.386, 5.233, 20.309], [9.923, 9.754, 15.795], [9.064, 6.389, 17.376], [4.038, 3.722, 18.283], [1.975, 10.589, 24.343], [2.056, 3.968, 16.846], [0.231, 5.302, 22.396], [1.641, 6.549, 20.785], [0.227, 9.297, 23.974], [1.976, 6.709, 22.879], [0.223, 10.551, 22.39], [1.977, 1.313, 20.763], [5.791, 3.813, 20.097], [3.725, 10.546, 22.388], [0.227, 4.045, 23.976], [7.228, 2.572, 22.584], [1.974, 2.895, 24.4], [4.118, 6.227, 18.466], [8.64, 9.634, 17.486], [1.584, 9.379, 19.945], [9.075, 6.52, 20.804], [8.978, 8.146, 24.402], [9.047, 1.702, 15.968], [5.476, 10.587, 24.345], [7.447, 10.464, 20.346], [0.228, 7.827, 22.584], [0.395, 2.794, 19.214], [7.302, 1.021, 18.629], [8.975, 10.588, 24.349], [3.492, 10.34, 20.29], [8.978, 1.459, 22.874], [3.727, 9.295, 23.973], [10.661, 0.462, 20.202], [1.976, 8.149, 24.403], [5.524, 0.984, 20.608], [7.267, 6.162, 18.561], [7.229, 10.545, 22.389], [3.726, 7.821, 22.587], [7.28, 8.96, 19.021], [5.099, 8.75, 17.149], [9.925, 6.757, 15.534], [5.549, 2.137, 18.601], [0.226, 2.579, 22.582], [2.247, 2.629, 18.482], [9.917, 8.169, 18.12], [7.228, 7.822, 22.585], [8.974, 5.337, 24.346], [0.165, 7.802, 19.989], [8.894, 1.348, 20.802], [1.392, 1.365, 16.87], [5.477, 2.895, 24.399], [3.723, 5.294, 22.393], [0.34, 4.713, 20.297], [5.547, 6.425, 20.684], [7.224, 5.296, 22.391], [3.726, 2.572, 22.585], [5.475, 5.336, 24.348], [3.725, 4.043, 23.976], [8.978, 2.896, 24.402], [1.974, 1.461, 22.871], [8.852, 4.009, 19.957], [5.477, 8.146, 24.399], [7.227, 4.043, 23.974], [1.976, 5.338, 24.355], [4.571, 5.07, 15.771], [0.553, 2.714, 14.636], [9.439, 4.458, 16.804], [0.686, 9.863, 11.335], [2.249, 6.476, 16.299], [9.38, 9.344, 20.506], [1.056, 8.202, 14.768], [6.839, 1.93, 15.503], [4.658, 8.849, 19.902], [9.856, 0.488, 18.366], [0.555, 4.861, 15.355], [7.821, 7.82, 16.631], [5.034, 3.233, 12.249], [3.405, 5.309, 16.961], [8.916, 2.673, 18.137], [7.188, 10.164, 15.956], [1.453, 6.181, 13.672], [0.282, 1.16, 15.505], [3.584, 0.241, 12.763], [8.321, 8.423, 14.602], [6.739, 3.127, 17.345], [1.744, 0.91, 12.167], [2.314, 4.07, 20.072]]}, "run_times": ["melt and quench of 2 cells with the learned potential PET-MAD, 64 runs (167 atoms): 3,238 to 5,527 s each on 4 vCPUs (AMD EPYC, Intel Xeon).", "r²SCAN relaxation, 128 runs (167 atoms): 131 to 953 s each on 16 vCPUs (AMD EPYC, Intel Xeon).", "HSE06 single point, 4 runs (167 atoms): 482 to 805 s each on 16 vCPUs (AMD EPYC, Intel Xeon)."]}